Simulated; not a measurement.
{"formula": "Sc3Zr4Ti", "space_group": "Pmm2", "property": "orbital make-up of the electronic states", "method": {"name": "r²SCAN, with Löwdin's projections of the states", "program": "our DFT code", "known_error": "In our tests on 61 crystals, our DFT code and VASP agreed within 0.05 eV on a centre and 1 point on a share nine times in ten, but another choice of orbitals often changes a share by 10 to 60% of itself, and typically moves a centre by 0.1 eV, or by 0.3 for an early metal's d and 0.7 for a metal's p."}, "notes": ["Our DFT code projects the states on free atoms' orbitals, made orthogonal by Löwdin's method, and our own script averages over energy, so counts and shares are approximate.", "A shell's centre is the mean energy of the middle 80% of its filled states, over all its element's atoms, and its marks are the means around their 10% and 90% points. Its count includes its share of the bonds, so a formally empty shell has one too.", "Energies are from the Fermi level, and states are counted down to −17 eV. A shell may have gaps between its marks, so its centre is a mean and needn't be a level. Weight in a distant band can pull a mark far out, and the centre too.", "Densities of states are of both spins, and are converged to about 5%, except beside narrow peaks and in dips. Those at the Fermi level are averaged over about 0.1 eV, so beside a steep edge they take in its tail.", "The rest of the states lies in shells that aren't named, such as most elements' outer s, or in no orbital, as between the atoms. Most metals' empty p shells aren't projected on, so their neighbours' counts and shares take in part of that weight.", "The d shell of Sc is wide enough to take in part of the neighbours' states, so its weight in the filled states and at the Fermi level can be too high."], "caution": "The crystal's structure or ground state is in some doubt; see the notes after the results.", "values": {"filled_shells": {"Sc 3d": {"electrons_per_atom": 1.9, "centre_eV": -1.03, "lower_mark_eV": -2.2, "upper_mark_eV": -0.2}, "Zr 4d": {"electrons_per_atom": 3.1, "centre_eV": -1.22, "lower_mark_eV": -2.4, "upper_mark_eV": -0.3}, "Ti 3d": {"electrons_per_atom": 2.9, "centre_eV": -1.03, "lower_mark_eV": -2.2, "upper_mark_eV": -0.2}}, "states_at_the_fermi_level_per_eV_per_atom": 1.08, "mean_states_per_eV_per_atom_in_ranges_from_the_fermi_level": {"−1.5 to 0 eV": 1.34, "−0.3 to 0 eV": 1.29, "0 to 0.3 eV": 1.02, "0 to 1.5 eV": 1.43}, "shares_at_the_fermi_level_percent": {"Zr 4d": 47, "Sc 3d": 27, "Ti 3d": 10, "the rest": 16}, "states_at_the_fermi_level_per_eV_per_atom_of_its_element": {"Sc 3d": 0.78, "Zr 4d": 1.0, "Ti 3d": 0.88}}, "structure": {"cell": {"a": 3.17, "b": 4.916, "c": 11.693}, "sites": [["Sc", "1a", 0, 0, 0], ["Sc", "1b", 0, 0.5, 0.1333], ["Sc", "1c", 0.5, 0, 0.5079], ["Zr", "1a", 0, 0, 0.7405], ["Zr", "1b", 0, 0.5, 0.3989], ["Zr", "1c", 0.5, 0, 0.2463], ["Zr", "1d", 0.5, 0.5, 0.879], ["Ti", "1d", 0.5, 0.5, 0.6322]], "relaxed_in": "r²SCAN", "starting_structure": "a calculated one from the Alexandria database"}, "ground_state": {"method": "r²SCAN", "program": "our DFT code", "energy_above_hull_meV_per_atom": 70, "magnetic_order": "antiferromagnetic", "kind_of_order_is_decided_in_this_method": false}, "notes_on_the_results": {"notes": ["Within 1.5 eV of the Fermi level the density of states, per eV and atom and averaged over about 0.1 eV, is highest (2.15) at +1.25 eV. Within 1.5 eV of the Fermi level it is lowest (0.98) at +0.10 eV.", "The remaining notes are on the crystal's structure and ground state.", "The magnetic order is undecided, since the lowest states are too close to rank with confidence. DFT often gives a metal weak moments that the real one lacks, so this one's may not be real."]}, "run_times": {"this_property": ["Our DFT code, r²SCAN single point with density of states (16 atoms, 231 k-points, 882-point k-mesh for the density of states, spin-polarised): 3.3 min on 16 vCPUs (AMD EPYC)."]}}